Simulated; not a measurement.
{"title": "A matched pair for the selective deposition of HfO₂: Hf(NMe₂)₄, with aniline as the inhibitor, on W(110) and on hydroxylated Si₃N₄", "precursor": "Hf(NMe₂)₄ [tetrakis(dimethylamido)hafnium]", "inhibitor": "aniline", "co-reactant": "H₂O [water]", "series": ["Selective deposition: Hf(NMe₂)₄ [tetrakis(dimethylamido)hafnium], after each inhibitor, on two surfaces. The first is bare W(110), and the second is β-Si₃N₄(0001) with 6.0 OH and 6.0 NH per nm²", "Selective deposition: Hf(NMe₂)₄ [tetrakis(dimethylamido)hafnium], after aniline, on two surfaces. The first is bare W(110), and the second is each member in turn"], "method": "Plane-wave PAW DFT, on periodic slabs. Learned potentials quenched any glass and proposed the poses and paths, and r²SCAN+rVV10 refined the lowest, so it gives the structures, bond lengths and charges. The other functionals' energies are single points on those structures, with hybrids only where the slab has a gap. A lower pose or path may exist, and only a few sorts of first reaction were searched. On a layer those were up to three sorts at what is left of the surface, and one attack on the inhibitor.", "known_errors": "Such calculations failed our test of whether they predict a measured selectivity. A kinetic rule, which we fixed beforehand, turned their energies into a call of growth on one surface, on the other, or with no selectivity. It was right for 22 of 50 published cases (44%), where always saying “no selectivity” is right for 25. Of the 25 selective cases it got 6 and had 3 backwards, and it called 9 of the other 25 selective. Where all the functionals agreed it was right for 19 of 38. On 24 further cases it got 11, as does that same guess. This tests the slabs, the energies and that rule together, and says nothing of any one energy's accuracy. The simpler comparisons of rates that are given here weren't tested themselves, and neither they nor the methods' agreement should be read as a forecast of whether or where a film grows. Each surface is one small, ideal patch, which is taken to stay as it is. A rate is that of the most reactive site that was found, however scarce, so a face with few such sites can seem as reactive as one with many. Steps, grain boundaries, dirt, later reactions, the precursor's decomposition in the gas and the growth of nuclei are left out, so a ratio of first steps' rates isn't a film's selectivity. This method's transition states missed our check against measurements: r²SCAN+rVV10 put 18 of 19, mostly of small molecules on silicon and metals, lower against the gas than experiments do, and was off by 0.38 eV on average (76% of their mean size, or 3.7 decades in a rate at 250 °C), and rev-vdW-DF2 by 0.30 eV (59%). A second check judged r²SCAN+rVV10's mean errors by pass marks that we fixed beforehand. Its measurements are mostly of small molecules, and its desorptions mostly of weakly bound ones, near 200 K. The 55 free-energy barriers to desorption from metals were 22% off, mostly too high, which passes, but is no better than guessing one value for all (rev-vdW-DF2 was 30% off, mostly too low, and misses). Without Au and Ag r²SCAN+rVV10's error is 32%, which would miss. The 31 on bare oxides and graphite were 18% off, which passes (rev-vdW-DF2 was 29% off, and misses). The 20 prefactors of desorption were 1.5 decades off, mostly too high, which only just passes, but is no better than guessing one value for all. The 16 free-energy barriers to a first reaction on metals were 26% off, mostly too low, which misses (rev-vdW-DF2 was 26% off, mostly too low, and misses). The 14 free-energy barriers to a layer's decomposition on metals were 51% off, mostly too high, which misses, and is no better than guessing one value for all (rev-vdW-DF2 was 50% off, and misses). The worst was four times too high, in a perfect layer that left its fragments no free site, and 3 more layers gave no value. The 10 chances that a precursor reacts at a collision were 4.2 decades off, too high in 8, which misses, and is no better than guessing one value for all (rev-vdW-DF2 was 4.0 decades off, too high in 8, and misses). About half of those references are our estimates from the dose that saturates a face, whereas the calculation is for its best site. The 12 chances that H₂ or CH₄ reacts at a collision with a metal were 1.6 decades off, too high in 12, which passes (rev-vdW-DF2 was 1.0 decades off, too high in 10, and passes). The 43 full layers' densities were 27% off, which misses. On metals the outcome was right for 42 of 43 molecules that react on heating, and 18 of 27 that leave whole, which misses. Another 5 of its slowest cases hadn't ended. No rate was checked for a precursor of Mo, Ru or Hf, on a native oxide, or for any precursor on a layer. The hydroxylated Si₃N₄ slab isn't in its lowest form. The values here count from the slab as it was prepared, unless they say otherwise.", "definitions": "Energies are electronic ones, in eV, with no zero-point term. A binding energy, a top and a reaction energy count from the surface and the molecule apart, and are negative where they lie lower. A reaction's top is its highest saddle, or what stands in for one, and its products may lie higher still. Its barrier is that top above the whole molecule's bound state, as it's given. No barrier was searched between that state and the gas or a path's start, so the desorption barrier is taken as the binding's size. A reaction's values are those of the site where its path was followed, and its product may lie lower at another. A table of the fastest reaction's rates takes each method's own fastest at each temperature. But on a layer each reaction's way in from the gas was followed too, and gives the top where it's the harder step. A layer's loss counts from the intact layer, with any co-reactant apart. It's that of one of the better-held molecules, so a weaker one may go sooner, and the last ones later. A method that has no value for it is given r²SCAN+rVV10's in the fates. Those and the uptakes are a freshly dosed layer's, before any co-reactant. A star marks what is bound to the surface, and ·H a molecule or ligand that has taken up a hydrogen.", "rates": {"about": "Rates are by transition-state theory, from each named method's energies on r²SCAN+rVV10's structures, with a value for each temperature. The spread is the range of the methods' logarithms. rev-vdW-DF2 and optB88-vdW are close kin, so their agreement shows little. Gases are ideal, with their translation, rigid rotation, symmetry number and spin. Calculated vibrations are r²SCAN+rVV10's harmonic ones, of the whole molecule and of the surface's light atoms that it engages. A small imaginary one counts as real, and any under 50 cm⁻¹ is raised to that. Estimated vibrations come from a rule of ours, which turns a gas's rigid motions into soft vibrations and is fitted to calculated ones, so their prefactors are only typical ones. On 919 calculated states, most of them outside that fit, it misses the free energy's thermal part by 12% on average (about 13-fold in a rate at 280 °C), and by far more with bulky ligands, so it's shifted to match a like calculated state where there is one. For a bulky precursor that is bonded or reacting on an insulator's layer, that shift instead comes from fits of ours to how tightly its structure is held, made on about 4,000 calculated states. With each face left out in turn, they miss those states' thermal part by 5% on average (about threefold in a rate at 250 °C). They're less sure in the most crowded states, and at a top that is no saddle. On a conductor's layer the same fits are used, and are less sure, since they were made on insulators. They're corrected there by half of their mean miss on the clean face, for that precursor or else for others. Every site is taken to cover 0.2 nm², to match the calculated one, to ignore its neighbours and to trap each molecule that strikes it while it's empty. Desorption follows from that by detailed balance. “At once” marks a constant over kT/h, about 10¹³ s⁻¹, where this theory fails and no spread is given. A reaction's rate is how fast an unreacted site is converted for good, if that were its only reaction. A product can fall back until its by-product leaves, or until a further step uses it up, which is assumed to take a second. Only the time that a site spends unreacted is counted, so a rate can exceed that step's. A layer's group that leaves as a molecule counts as lost only once it's in the gas. An H atom that splits off an arriving molecule on a metal is assumed not to return. The rate includes the wait for a molecule, so it can't exceed the collisions, and methods that all reach that limit may still differ on the barrier. Tunnelling, other conformers and a weakly bound molecule's free gliding are left out, so the spread isn't the whole error. These are single steps on an ideal face, and not rates of growth.", "celsius": [150, 250, 350], "pressures_Pa": {"precursor": 10, "inhibitor": 100, "co-reactant": 100}}, "surfaces": {"W(110)": {"is": "bare W(110)", "work_function_eV": {"r²SCAN+rVV10": 4.99}}, "hydroxylated Si₃N₄": {"is": "β-Si₃N₄(0001) with 6.0 OH and 6.0 NH per nm²", "note": "The crystal's own narrow channels run straight through the slab, to its held back. Its lowest empty level lies at its back.", "slab's_band_edges_from_the_vacuum_eV": {"r²SCAN+rVV10": {"highest_filled": -6.61, "lowest_empty": -1.92}, "HSE06-D3(BJ)": {"highest_filled": -7.25, "lowest_empty": -2.17}}}}, "precursor_on_the_clean_surfaces": {"W(110)": {"cell": "1.13 nm², 64 atoms before the gas, 3×3 k-points and 510 eV", "whole_molecule": {"held_by": "3 bonds between its Hf and the face's W and 3 bonds between its N and the face's W", "shortest_distances_Å": {"its Hf to the face's W": 2.97, "its N to the face's W": 2.3}, "its_most_stretched_bond": "Hf–N, by 7%", "bader_charge_of_the_bound_molecule_e": -0.37, "binding_energy_eV": {"r²SCAN+rVV10": -4.02, "rev-vdW-DF2": -3.41, "optB88-vdW": -3.36, "spread": "0.66 eV (16%)"}, "vibrations": "calculated", "desorption": {"log10_prefactor_per_second_at_250_C": 23.8, "log10_rate_constant_per_second": {"r²SCAN+rVV10": [-23.7, -14.6, -8.5], "rev-vdW-DF2": [-16.6, -8.8, -3.6], "optB88-vdW": [-15.9, -8.3, -3.2], "spread": [7.8, 6.3, 5.3]}}}, "fastest_reaction_by_r²SCAN+rVV10_at_250_C": {"equation": "Hf(NMe₂)₄ → C₈H₂₃HfN₄* + H*, by C–H scission", "sort": "scission of one of its C–H bonds", "lengths_at_its_top_Å": {"C–H, parting": 1.48}, "bader_charge_of_the_gas's_atoms_at_its_end_e": -1.24, "barrier_eV": {"r²SCAN+rVV10": 0.4, "rev-vdW-DF2": 0.37, "optB88-vdW": 0.44, "spread": "0.07 eV (18%)"}, "top_eV": {"r²SCAN+rVV10": -3.62, "rev-vdW-DF2": -3.04, "optB88-vdW": -2.92, "spread": "0.70 eV (19%)"}, "reaction_energy_eV": {"r²SCAN+rVV10": -4.89, "rev-vdW-DF2": -4.13, "optB88-vdW": -3.96, "spread": "0.93 eV (19%)"}, "vibrations": "calculated", "log10_prefactor_per_second_at_250_C": 13.2}, "log10_rate_of_the_fastest_reaction_per_site_per_second": {"r²SCAN+rVV10": [4.1, 4.1, 4.0], "rev-vdW-DF2": [4.1, 4.1, 4.0], "optB88-vdW": [4.1, 4.1, 4.0], "spread": [0.0, 0.0, 0.0]}, "other_reactions": [{"equation": "Hf(NMe₂)₄ → Hf(NMe₂)₃* + NMe₂*", "doubts": ["Some of these results are doubtful; see the notes after them."], "r²SCAN+rVV10": {"top_eV": -3.58, "reaction_energy_eV": -4.24}, "notes_on_the_results": {"doubts": ["At 250 °C its product mostly falls back.", "One of its bonds parts where no saddle was located, so its saddle is that of another stage."]}}]}, "hydroxylated Si₃N₄": {"cell": "1.50 nm², 150 atoms before the gas, 1×1 k-points and 540 eV", "whole_molecule": {"held_by": "2 hydrogen bonds between its N and the face's H", "shortest_distances_Å": {"its N to the face's H": 1.76}, "bader_charge_of_the_bound_molecule_e": 0.15, "binding_energy_eV": {"r²SCAN+rVV10": -1.04, "rev-vdW-DF2": -0.86, "optB88-vdW": -1.18, "HSE06-D3(BJ)": -1.03, "ωB97M-V": -1.05, "spread": "0.32 eV (31%)"}, "vibrations": "calculated", "desorption": {"log10_prefactor_per_second_at_250_C": 20.6, "log10_rate_constant_per_second": {"r²SCAN+rVV10": [9.3, 11.5, 12.9], "rev-vdW-DF2": [11.4, "at once", "at once"], "optB88-vdW": [7.6, 10.1, 11.8], "HSE06-D3(BJ)": [9.4, 11.6, 13.0], "ωB97M-V": [9.2, 11.4, 12.8], "spread": [3.8, null, null]}}}, "fastest_reaction_by_r²SCAN+rVV10_at_250_C": {"equation": "O–H* + Hf(NMe₂)₄ → O–Hf(NMe₂)₃* + HNMe₂", "doubts": ["Some of these results are doubtful; see the notes after them."], "sort": "exchange of its NMe₂ with the face's O–H", "lengths_at_its_top_Å": {"O–H, parting": 1.16, "H–N, forming": 1.34, "Hf–O, forming": 3.83}, "barrier_eV": {"r²SCAN+rVV10": 0.08, "rev-vdW-DF2": -0.01, "optB88-vdW": 0.05, "HSE06-D3(BJ)": 0.03, "ωB97M-V": 0.19, "spread": "0.20 eV"}, "top_eV": {"r²SCAN+rVV10": -0.95, "rev-vdW-DF2": -0.87, "optB88-vdW": -1.14, "HSE06-D3(BJ)": -1.0, "ωB97M-V": -0.86, "spread": "0.28 eV (29%)"}, "reaction_energy_with_the_by_product_in_the_gas_eV": {"r²SCAN+rVV10": -1.59, "rev-vdW-DF2": -1.44, "optB88-vdW": -1.69, "HSE06-D3(BJ)": -1.73, "ωB97M-V": -1.68, "spread": "0.29 eV (18%)"}, "desorption_barrier_of_the_by_product_eV": {"r²SCAN+rVV10": 0.32, "rev-vdW-DF2": 0.21, "optB88-vdW": 0.32, "HSE06-D3(BJ)": 0.19, "ωB97M-V": 0.33, "spread": "0.14 eV (44%)"}, "vibrations": "calculated", "notes_on_the_results": {"doubts": ["Another proposed path, which might be lower, came to nothing in DFT."]}}, "log10_rate_of_the_fastest_reaction_per_site_per_second": {"r²SCAN+rVV10": [4.1, 4.1, 4.0], "rev-vdW-DF2": [4.1, 4.1, 3.7], "optB88-vdW": [4.1, 4.1, 4.0], "HSE06-D3(BJ)": [4.1, 4.1, 4.0], "ωB97M-V": [4.1, 4.1, 3.7], "spread": [0.0, 0.0, 0.3]}, "other_reactions": [{"equation": "N–H* + Hf(NMe₂)₄ → N–Hf(NMe₂)₃* + HNMe₂", "doubts": ["Some of these results are doubtful; see the notes after them."], "r²SCAN+rVV10": {"top_eV": -0.35}, "notes_on_the_results": {"doubts": ["Its top is a constrained structure, and no saddle."]}}]}}, "inhibitor_on_the_clean_surfaces": {"W(110)": {"cell": "1.13 nm², 64 atoms before the gas, 3×3 k-points and 510 eV", "whole_molecule": {"held_by": "10 bonds between its C and the face's W and 1 bond between its N and the face's W", "shortest_distances_Å": {"its C to the face's W": 2.19, "its N to the face's W": 2.28}, "its_most_stretched_bond": "C–C, by 6%", "bader_charge_of_the_bound_molecule_e": -1.12, "binding_energy_eV": {"r²SCAN+rVV10": -3.68, "rev-vdW-DF2": -3.2, "optB88-vdW": -2.91, "spread": "0.77 eV (21%)"}, "vibrations": "calculated", "desorption": {"log10_prefactor_per_second_at_250_C": 19.5, "log10_rate_constant_per_second": {"r²SCAN+rVV10": [-24.6, -16.1, -10.4], "rev-vdW-DF2": [-18.8, -11.5, -6.5], "optB88-vdW": [-15.3, -8.7, -4.2], "spread": [9.3, 7.4, 6.2]}}}, "fastest_reaction_by_r²SCAN+rVV10_at_250_C": {"equation": "aniline → NHPh* + H*, by N–H scission", "doubts": ["Some of these results are doubtful; see the notes after them."], "sort": "scission of its N–H bond", "lengths_at_its_top_Å": {"N–H, parting": 1.38}, "bader_charge_of_the_gas's_atoms_at_its_end_e": -1.82, "barrier_eV": {"r²SCAN+rVV10": 0.92, "rev-vdW-DF2": 0.89, "optB88-vdW": 0.91, "spread": "0.03 eV (3%)"}, "top_eV": {"r²SCAN+rVV10": -2.77, "rev-vdW-DF2": -2.31, "optB88-vdW": -2.0, "spread": "0.77 eV (28%)"}, "reaction_energy_eV": {"r²SCAN+rVV10": -3.94, "rev-vdW-DF2": -3.4, "optB88-vdW": -3.14, "spread": "0.80 eV (20%)"}, "vibrations": "calculated", "log10_prefactor_per_second_at_250_C": 13.5, "notes_on_the_results": {"doubts": ["By r²SCAN+rVV10 at 250 °C its H could return within a second, so its rate holds only if that H is carried off.", "Its reaction energy is that of a lower form of the product, to which no way was calculated."]}}, "log10_rate_of_the_fastest_reaction_per_site_per_second": {"r²SCAN+rVV10": [4.4, 5.3, 5.3], "rev-vdW-DF2": [4.8, 5.3, 5.3], "optB88-vdW": [4.5, 5.3, 5.3], "spread": [0.4, 0.0, 0.0]}, "other_reactions": [{"equation": "aniline → C₆H₆N* + H*, by C–H scission", "r²SCAN+rVV10": {"top_eV": -2.75, "reaction_energy_eV": -3.82}}]}, "hydroxylated Si₃N₄": {"cell": "1.50 nm², 150 atoms before the gas, 1×1 k-points and 540 eV", "whole_molecule": {"held_by": "1 hydrogen bond between its H and the face's O", "shortest_distances_Å": {"its H to the face's O": 2.05}, "bader_charge_of_the_bound_molecule_e": 0.04, "binding_energy_eV": {"r²SCAN+rVV10": -0.78, "rev-vdW-DF2": -0.7, "optB88-vdW": -0.86, "HSE06-D3(BJ)": -0.83, "ωB97M-V": -0.8, "spread": "0.16 eV (21%)"}, "vibrations": "calculated", "desorption": {"log10_prefactor_per_second_at_250_C": 17.1, "log10_rate_constant_per_second": {"r²SCAN+rVV10": [9.1, 10.7, 11.7], "rev-vdW-DF2": [10.1, 11.5, 12.4], "optB88-vdW": [8.2, 9.9, 11.1], "HSE06-D3(BJ)": [8.5, 10.2, 11.3], "ωB97M-V": [8.9, 10.5, 11.5], "spread": [1.9, 1.6, 1.3]}}}, "fastest_reaction_by_r²SCAN+rVV10_at_250_C": {"equation": "OH* + aniline → NHPh* + H₂O", "sort": "condensation of its N–H with the face's O–H group", "lengths_at_its_top_Å": {"N–H, parting": 1.06, "Si–O, parting": 2.49, "H–O, forming": 1.53, "Si–N, forming": 2.0}, "barrier_eV": {"r²SCAN+rVV10": 2.6, "rev-vdW-DF2": 2.48, "optB88-vdW": 2.51, "HSE06-D3(BJ)": 2.64, "ωB97M-V": 2.62, "spread": "0.16 eV (6%)"}, "top_eV": {"r²SCAN+rVV10": 1.82, "rev-vdW-DF2": 1.78, "optB88-vdW": 1.65, "HSE06-D3(BJ)": 1.81, "ωB97M-V": 1.82, "spread": "0.17 eV (9%)"}, "reaction_energy_with_the_by_product_in_the_gas_eV": {"r²SCAN+rVV10": 0.86, "rev-vdW-DF2": 0.87, "optB88-vdW": 0.75, "HSE06-D3(BJ)": 0.7, "ωB97M-V": 0.66, "spread": "0.21 eV (24%)"}, "the_same_with_the_product_settled_to_a_lower_form_which_the_rates_do_not_use_eV": {"r²SCAN+rVV10": 0.45, "rev-vdW-DF2": 0.44, "optB88-vdW": 0.33, "HSE06-D3(BJ)": 0.28, "ωB97M-V": 0.3, "spread": "0.17 eV (38%)"}, "desorption_barrier_of_the_by_product_eV": {"r²SCAN+rVV10": 0.53, "rev-vdW-DF2": 0.45, "optB88-vdW": 0.51, "HSE06-D3(BJ)": 0.46, "ωB97M-V": 0.47, "spread": "0.08 eV (15%)"}, "vibrations": "calculated", "log10_prefactor_per_second_at_250_C": 11.7}, "log10_rate_of_the_fastest_reaction_per_site_per_second": {"r²SCAN+rVV10": [-22.4, -18.2, -15.3], "rev-vdW-DF2": [-21.9, -17.7, -14.9], "optB88-vdW": [-20.4, -16.6, -13.9], "HSE06-D3(BJ)": [-22.2, -18.0, -15.2], "ωB97M-V": [-22.4, -18.2, -15.3], "spread": [2.0, 1.6, 1.4]}, "other_reactions": [{"equation": "aniline → NHPh* + H*, by N–H scission, opening one of the face's Si–N bonds", "r²SCAN+rVV10": {"top_eV": 2.03, "reaction_energy_eV": 1.03}, "notes_on_the_results": {"doubts": ["At 250 °C its product mostly falls back."]}}]}}, "inhibitor_layers": {"W(110)": {"form": "a layer of C₆H₆N from aniline, held by N–W and C–W bonds (aniline → C₆H₆N* + ½ H₂)", "molecules_in_the_cell": 4, "molecules_per_nm2": 2.7, "height_Å": 3.5, "bonds_to_the_face": {"N–W": {"for_each_molecule": 2.0, "mean_Å": 2.21}, "C–W": {"for_each_molecule": 6.0, "mean_Å": 2.4}}, "share_of_the_face_hidden_from_above": 0.9, "widest_opening_from_above_Å": 1.9, "widest_opening_with_one_missing_Å": 4.2, "energy_of_adding_the_first_eV": {"r²SCAN+rVV10": -3.16, "rev-vdW-DF2": -2.84, "optB88-vdW": -2.62, "spread": "0.54 eV (17%)"}, "loss_by_H₂O": {"equation": "C₆H₆N* + H₂O → aniline + OH*", "doubts": ["Some of these results are doubtful; see the notes after them."], "note": "In r²SCAN+rVV10 its top is crossed far faster than this, and the rate is set by the escape of what leaves.", "vibrations": "calculated", "notes_on_the_results": {"doubts": ["The layer is crowded, in that its weakest molecule gains 1.6 eV less than a lone one in r²SCAN+rVV10. Any one molecule's loss can relieve that, so a fast loss may only thin the layer."]}}}, "hydroxylated Si₃N₄": {"no_layer": "No layer was built, since by r²SCAN+rVV10 the whole molecule leaves within a second even at 100 °C, and no reaction that was found would leave a lasting product within an hour at 1 kPa and up to 400 °C."}}, "precursor_on_a_full_layer": {"W(110)": {"cell": "1.48 nm², with 136 atoms in the slab and its layer, 2×2 k-points and a cutoff of 510 eV", "whole_molecule": {"held_by": "no bond or hydrogen bond, going by distances", "shortest_distances_Å": {"its H to an inhibitor's H": 2.1}, "height_of_its_Hf_above_the_undisturbed_layer's_highest_heavy_atom_Å": 1.7, "bader_charge_of_the_bound_molecule_e": -0.01, "binding_energy_eV": {"r²SCAN+rVV10": -0.97, "rev-vdW-DF2": -0.82, "optB88-vdW": -1.12, "spread": "0.30 eV (31%)"}, "vibrations": "estimated", "desorption": {"log10_prefactor_per_second_at_250_C": 19.1, "log10_rate_constant_per_second": {"r²SCAN+rVV10": [8.8, 10.8, 12.1], "rev-vdW-DF2": [10.6, 12.3, "at once"], "optB88-vdW": [7.1, 9.4, 11.0], "spread": [3.5, 2.9, null]}}}, "fastest_reaction_by_r²SCAN+rVV10_at_250_C": {"equation": "Hf(NMe₂)₄ → C₈H₂₃HfN₄* + H*, by C–H scission", "doubts": ["Some of these results are doubtful; see the notes after them."], "sort": "scission of one of its C–H bonds", "lengths_at_its_top_Å": {"C–H, parting": 1.63}, "barrier_eV": {"r²SCAN+rVV10": 1.0, "rev-vdW-DF2": 1.15, "optB88-vdW": 1.25, "spread": "0.25 eV (25%)"}, "top_eV": {"r²SCAN+rVV10": 0.03, "rev-vdW-DF2": 0.33, "optB88-vdW": 0.13, "spread": "0.30 eV"}, "reaction_energy_eV": {"r²SCAN+rVV10": -0.86, "rev-vdW-DF2": -0.47, "optB88-vdW": -0.64, "spread": "0.39 eV (45%)"}, "vibrations": "estimated", "log10_prefactor_per_second_at_250_C": 11.6, "notes_on_the_results": {"doubts": ["By r²SCAN+rVV10 at 250 °C its H could return within a second, so its rate holds only if that H is carried off.", "Its saddle wasn't followed down to the reactants and the products.", "The search moved inhibitors by up to 1.9 Å across the face, and the energies include that. No barrier to those moves was calculated, so the layer may block more than this shows."]}}, "log10_rate_of_the_fastest_reaction_per_site_per_second": {"r²SCAN+rVV10": [-2.8, -3.0, -3.0], "rev-vdW-DF2": [-6.4, -5.9, -5.5], "optB88-vdW": [-4.0, -4.0, -3.9], "spread": [3.6, 2.9, 2.5]}, "other_reactions": [{"equation": "Hf(NMe₂)₄ → Hf(NMe₂)₃* + NMe₂*", "doubts": ["Some of these results are doubtful; see the notes after them."], "r²SCAN+rVV10": {"top_eV": 0.53, "reaction_energy_eV": -0.54}, "notes_on_the_results": {"doubts": ["At 250 °C its product mostly falls back.", "The search moved inhibitors by up to 2.3 Å across the face, and the energies include that. No barrier to those moves was calculated, so the layer may block more than this shows."]}}, {"equation": "[C₆H₅N]H* + Hf(NMe₂)₄ → [C₆H₅N]Hf(NMe₂)₃* + HNMe₂, where the inhibitor's group is in square brackets", "r²SCAN+rVV10": {"reaction_energy_with_the_by_product_in_the_gas_eV": -0.62}}]}}, "precursor_on_a_layer_with_one_molecule_missing": {"W(110)": {"cell": "1.48 nm², with 123 atoms in the slab and its layer, 2×2 k-points and a cutoff of 510 eV", "whole_molecule": {"held_by": "hydrogen bonding of its N to an inhibitor's H", "shortest_distances_Å": {"its N to an inhibitor's H": 2.35}, "height_of_its_Hf_above_the_undisturbed_layer's_highest_heavy_atom_Å": 2.6, "bader_charge_of_the_bound_molecule_e": -0.05, "binding_energy_eV": {"r²SCAN+rVV10": -1.08, "rev-vdW-DF2": -0.88, "optB88-vdW": -1.17, "spread": "0.29 eV (27%)"}, "vibrations": "estimated", "desorption": {"log10_prefactor_per_second_at_250_C": 19.1, "log10_rate_constant_per_second": {"r²SCAN+rVV10": [7.6, 9.8, 11.3], "rev-vdW-DF2": [10.0, 11.7, 12.9], "optB88-vdW": [6.4, 8.9, 10.5], "spread": [3.6, 2.8, 2.4]}}}, "fastest_reaction_by_r²SCAN+rVV10_at_250_C": {"equation": "[C₆H₅N]H* + Hf(NMe₂)₄ → [C₆H₅N]Hf(NMe₂)₃* + HNMe₂, where the inhibitor's group is in square brackets", "sort": "an attack at the inhibitor's own N–H", "lengths_at_its_top_Å": {"N–H, parting": 1.43, "H–N, forming": 1.23, "Hf–N, forming": 3.92}, "barrier_eV": {"r²SCAN+rVV10": 0.61, "rev-vdW-DF2": 0.56, "optB88-vdW": 0.63, "spread": "0.07 eV (11%)"}, "top_eV": {"r²SCAN+rVV10": -0.47, "rev-vdW-DF2": -0.31, "optB88-vdW": -0.54, "spread": "0.23 eV (49%)"}, "reaction_energy_with_the_by_product_in_the_gas_eV": {"r²SCAN+rVV10": -1.25, "rev-vdW-DF2": -0.98, "optB88-vdW": -1.15, "spread": "0.27 eV (22%)"}, "desorption_barrier_of_the_by_product_eV": "The products lie under 0.1 eV higher apart than where the path ended, which may be a strained state.", "vibrations": "estimated", "log10_prefactor_per_second_at_250_C": 11.6}, "log10_rate_of_the_fastest_reaction_per_site_per_second": {"r²SCAN+rVV10": [2.6, 1.4, 0.6], "rev-vdW-DF2": [0.8, -0.1, -0.6], "optB88-vdW": [3.4, 2.1, 1.2], "spread": [2.6, 2.2, 1.8]}, "other_reactions": [{"equation": "Hf(NMe₂)₄ → C₈H₂₃HfN₄* + H*, by C–H scission", "r²SCAN+rVV10": {"top_eV": -0.4, "reaction_energy_eV": -1.73}}]}}, "comparison": {"about": "These are calculated steps on ideal slabs, and no forecast of whether or where a film grows, even where the methods agree. A rule that we built on such steps called 22 of 50 published cases of selective deposition rightly (44%), where always saying “no selectivity” gets 25. What follows comes from the same states as the rates above. The precursor's uptake is how often an empty site gains it for at least a second. Where the bound molecule stays that long, every collision is assumed to count, less any that a calculated saddle before that state turns back. Otherwise it's the collisions times the chance of its likeliest reaction that leaves its central atom there. It has a range where a product can fall back or carry that atom off, or where the whole molecule, if it ignored its neighbours, would fill most sites but leaves within a second, as the further step that uses that state up takes a second or no time. Where r²SCAN+rVV10 has a by-product leave within that second, its calculated exit is the further step, and gives no range. By our own criterion the inhibitor stays where a lone molecule takes the layer's form within 100 s at 100 Pa, and then can't return to the gas within a second. A form that loses an H to a metal, or an acidic one to a bare metallic nitride's N or a metal's adsorbed O (whose hop to the metal is assumed), stays instead unless it's over 0.2 eV uphill in free energy, with that H adsorbed or gone as H₂ at 0.1 Pa, and always where we lack the H's energy. The layer is then taken to be complete, unless heat removes one of its molecules, or takes one over the top of a scission on a metal (other than a β hydrogen's), within a second, which may only thin it, and the precursor then has no rate. Nor has it where a form that wouldn't last crosses such a top, or loses one of two fragments other than H, sooner than it returns to the gas. Otherwise, where no form stays the surface is taken to be clean, though a few molecules may still break there, and where only another form does, whose layer wasn't calculated, the precursor has no rate. A layer is full by our own cut-off on what a further molecule gains, and a missing molecule's site is as it was before the inhibitor came. Further bonds, cross-links and reactions of a molecule's leftover ligands are left out, and only a few sorts of loss were searched. A form that has given off a by-product is assumed not to return, though on a hydroxylated oxide it might, by taking a neighbouring OH's proton.", "the_inhibitor's_fate": {"W(110)": {"note": "These leave out its decomposition, which has no calculated rate.", "r²SCAN+rVV10": ["stays unless it decomposes", "stays unless it decomposes", "stays unless it decomposes"], "rev-vdW-DF2": ["stays unless it decomposes", "stays unless it decomposes", "stays unless it decomposes"], "optB88-vdW": ["stays unless it decomposes", "stays unless it decomposes", "stays unless it decomposes"]}, "hydroxylated Si₃N₄": {"r²SCAN+rVV10": ["reacts too slowly to stay", "reacts too slowly to stay", "reacts too slowly to stay"], "rev-vdW-DF2": ["reacts too slowly to stay", "reacts too slowly to stay", "reacts too slowly to stay"], "optB88-vdW": ["reacts too slowly to stay", "reacts too slowly to stay", "reacts too slowly to stay"], "HSE06-D3(BJ)": ["reacts too slowly to stay", "reacts too slowly to stay", "reacts too slowly to stay"], "ωB97M-V": ["reacts too slowly to stay", "reacts too slowly to stay", "reacts too slowly to stay"]}}, "log10_of_the_precursor's_uptake_on_W(110)_over_that_on_hydroxylated Si₃N₄": {"without the inhibitor": {"r²SCAN+rVV10": [0.0, 0.0, 0.1], "rev-vdW-DF2": [0.0, 0.0, 0.3], "optB88-vdW": [0.0, 0.0, 0.0], "spread": [0.0, 0.0, 0.3]}}, "at_250_C": {"the inhibitor": "By r²SCAN+rVV10, on W(110) the inhibitor stays unless it decomposes, and on hydroxylated Si₃N₄ it reacts too slowly to stay. On W(110) no rate is given for the layer's loss by heat.", "without the inhibitor": "By r²SCAN+rVV10, on W(110) the precursor binds by 4.0 eV and stays, and is assumed to be taken up at every collision, which is an upper limit, as any barrier on its way in is left out. On hydroxylated Si₃N₄ the precursor is taken up by reacting (O–H* + Hf(NMe₂)₄ → O–Hf(NMe₂)₃* + HNMe₂), at about 10^4 s⁻¹. Its calculated uptake is within tenfold on the two by all 3 methods. It's over 1 s⁻¹ on both by all 3 methods."}}, "run_times": {"about": "Measured hours of all the calculations that this pair draws on, most of which other records share. A card is a GPU.", "programs": ["dft", "dft", "PET-MAD-S 1.6.0", "simple-dftd3 1.7"], "r²SCAN+rVV10": {"core_hours": 1116.67}, "rev-vdW-DF2": {"core_hours": 136.19}, "optB88-vdW": {"core_hours": 147.92}, "HSE06-D3(BJ)": {"core_hours": 0.27, "card_hours": 0.09}, "ωB97M-V": {"core_hours": 0.63, "card_hours": 0.19}, "searches, and other runs": {"core_hours": 614.63, "card_hours": 0.33}}}